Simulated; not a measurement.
{"formula": "TlCl", "space_group": "Pm-3m", "property": "relaxed structure and ground state", "method": {"name": "r²SCAN+rVV10", "program": "dft", "spin_orbit_shift_from": {"band gap": "r²SCAN+rVV10+SOC", "formation energy": "r²SCAN+rVV10+SOC"}, "in_general": "The crystal is relaxed with density functional theory in a plane-wave PAW code, using r²SCAN+rVV10, with spin. That is r²SCAN, a meta-GGA functional, with the nonlocal rVV10 term for dispersion forces. DFT starts from a learned potential's guess (PET-MAD or PET-OMat) where that lies near the starting structure, and from the starting structure too where the guess goes far. A few collinear magnetic orders are tried wherever a moment survives, and the relaxation keeps the starting symmetry unless such an order lowers it. All this is at 0 K, for perfectly ordered crystals, without zero-point energy, spin–orbit coupling or a Hubbard U."}, "structure": {"cell": {"a": 3.794}, "sites": [["Tl", "1a", 0, 0, 0], ["Cl", "1b", 0.5, 0.5, 0.5]], "relaxed_in": "r²SCAN+rVV10", "starting_structure": "a measured one from the Crystallography Open Database", "before_relaxation": {"space_group": "Pm-3m", "cell": {"a": 3.834}, "sites": [["Tl", "1a", 0, 0, 0], ["Cl", "1b", 0.5, 0.5, 0.5]]}}, "values": {"volume_Å3_per_atom": 27.3, "density_g_per_cm3": 7.29, "formation_energy_eV_per_atom": -1.214, "cohesive_energy_eV_per_atom": 3.05, "band_gap_eV": 2.36, "least_direct_gap_eV": 2.36, "formation_energy_with_spin_orbit_eV_per_atom": -1.125, "band_gap_with_spin_orbit_eV": 1.76, "magnetic_order": "none"}, "measured": ["Measured at an unlisted temperature: a = 3.834 Å (Wyckoff, Crystal Structures, volume 1, 1963; COD 9008794). That cell is probably in the old kX units, and so may be 0.2% too short. The relaxed volume is 3.1% smaller."], "notes_on_the_results": {"notes": ["Relaxed TlCl: space group Pm-3m, 2 atoms in the primitive cell, 27.30 Å³ per atom, 7.29 g/cm³", "Neighbours: Tl has 8 Cl at 3.29 Å and 6 Tl at 3.79 Å [TlCl₈ cube]. Cl has 8 Tl at 3.29 Å.", "Formation energy: −1.214 eV per atom, from hcp Tl (space group P6_3/mmc) and Cl₂ molecules.", "Magnetism: no moments survive from a start with parallel spins.", "Band gap (r²SCAN+rVV10): 2.36 eV, direct, at X.", "Band gap in r²SCAN+rVV10, with spin–orbit coupling: 1.76 eV, against 2.36 eV without it. With it the least direct gap is 2.18 eV.", "In r²SCAN+rVV10 the coupling raises the formation energy by 0.089 eV per atom, to −1.125."]}, "run_times": {"this_calculation": ["The learned potential PET-MAD, first guess at the structure, which DFT may not use (2 atoms): 14 s on 4 vCPUs (AMD EPYC).", "r²SCAN+rVV10 single point, 2 runs (2 atoms): 2 s (108 k-points) and 8 s (256 k-points, spin-polarised) on 4 vCPUs (Intel Xeon).", "r²SCAN+rVV10 relaxation, 2 runs (2 atoms): 7 s (256 k-points, 5 steps) and 11 s (686 k-points, 3 steps) on 4 vCPUs (Intel Xeon).", "r²SCAN+rVV10 single point with band energies, 2 runs (2 atoms, 256 k-points): 3 s (bands at 16 k-points) and 8 s (bands at 74 k-points) on 4 vCPUs (Intel Xeon).", "r²SCAN+rVV10+SOC single point with band energies, 2 runs (2 atoms, 108 k-points): 6 s (bands at 8 k-points) and 8 s (with a search for the band edges over many further k-points) on 4 vCPUs (Intel Xeon).", "Together these used 4.5 vCPU-minutes."]}}